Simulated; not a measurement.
{"formula": "Ge2SiAs3", "space_group": "C2/m", "property": "spin–orbit splittings at the band edges", "method": {"name": "r²SCAN with spin–orbit coupling", "program": "dft", "known_error": "In our tests on 11 semiconductors with no atom heavier than tellurium, r²SCAN's split-off energies were typically 5% under the measured ones (in Carrier and Wei, arXiv:cond-mat/0403409), while its gaps are usually too narrow, and its spin splittings have had only one test against measurement (Sakano et al., arXiv:1205.3005)."}, "notes": ["The bands, and so the gap, were made self-consistent with spin–orbit coupling, with no atom moved.", "The crystal has an inversion, which with time reversal keeps every level twofold, so no band's spins are split.", "Coordinates of k are in the reciprocal axes of the conventional cell."], "caution": "The crystal's structure or ground state is in some doubt; see the notes after the results.", "values": {"r²SCAN_gap_without_the_coupling_eV": 0.89, "r²SCAN_gap_with_the_coupling_eV": 0.88, "valence_top_at": "zone-boundary point k = (1, 0, −0.5)", "conduction_bottom_at": "near k = (0.96, 0.45, −0.49)", "valence_spin_splitting_meV": 0, "valence_spin_splitting_coefficient_α_eV_Å": 0, "conduction_spin_splitting_meV": 0, "conduction_spin_splitting_coefficient_α_eV_Å": 0}, "structure": {"cell": {"a": 16.044, "b": 3.742, "c": 9.652, "beta": 104.11}, "sites": [["Ge", "4i", 0.0673, 0, 0.0931], ["Ge", "4i", 0.3684, 0, 0.5804], ["Si", "4i", 0.2604, 0, 0.7124], ["As", "4i", 0.0345, 0, 0.3311], ["As", "4i", 0.3354, 0, 0.319], ["As", "4i", 0.3435, 0, 0.9516]], "relaxed_in": "r²SCAN+rVV10", "starting_structure": "a calculated one from the Open Quantum Materials Database"}, "ground_state": {"method": "r²SCAN+rVV10", "program": "dft", "energy_above_hull_meV_per_atom": 2, "magnetic_order": "none"}, "notes_on_the_results": {"notes": ["Without the coupling, neither edge is a threefold level that lies clear of the other bands, so no split-off energy is given.", "The remaining notes are on the crystal's structure and ground state.", "At its size, the gap in r²SCAN+rVV10 is typically 20 to 40% too narrow, by our tests, and can be under half the real one."]}, "run_times": {"this_property": ["r²SCAN single point, 2 runs (12 atoms): 8 s (36 k-points) and 19 s (144 k-points) on 4 vCPUs (AMD EPYC).", "r²SCAN single point with band energies (12 atoms, 96 k-points, bands at 140 k-points): 15 s on 16 vCPUs (AMD EPYC).", "r²SCAN single point with band energies, 3 runs (12 atoms, 96 k-points): from 13 s (bands at 15 k-points) to 19 s (bands at 25 k-points) on 4 vCPUs (AMD EPYC), summing to 51 s.", "r²SCAN+SOC single point with band energies (12 atoms, 60 k-points, with a search for the band edges over many further k-points): 18 s on 16 vCPUs (AMD EPYC).", "Together these used 14 vCPU-minutes."]}}